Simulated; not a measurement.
{"formula": "Sc2TiVO6", "space_group": "R3", "property": "lattice thermal conductivity", "of": {"temperature_K": 600}, "method": {"name": "the phonons' Boltzmann equation with three-phonon, four-phonon and isotope scattering but none by spins, and wave-like tunnelling between branches, on forces from r²SCAN+U", "program": "The DFT code, phono3py 4.13 and FourPhonon 1.3, with our own scripts for the force constants", "known_error": "In our test of r²SCAN near 300 K on 44 crystals that are bonded in three dimensions, it lay typically 13% above single crystals' measured values and 50% above polycrystals', and one in ten was off by a factor of 2. None of those was a metal or a magnet, or held hydrogen."}, "notes": ["The crystal is taken as perfectly ordered, and any mixing of its elements on one kind of site, as in a solid solution, would usually lower the conductivity, and greatly if their masses differ widely.", "The conductivity is a mean over directions, for the perfect lattice as it is at 0 K, whether or not that survives to this temperature.", "The force constants were fitted to the forces in 70 randomly displaced supercells, with Born charges found by perturbation theory with PBEsol+U, on the crystal as relaxed in that, with a U of 2.4 eV on V.", "The strongest bonds set the cubic forces' share, which says little of a loosely held atom.", "The carriers' medians are weighted by the heat that each mode carries, and that of the free path needn't be the product of the other two. These medians follow whichever modes still carry the heat, so more scattering can raise them.", "Branches are counted from the lowest at each wavevector.", "The phonons' mesh has 1,089 wavevectors, and a listed mode's share of the heat is that of all its equivalent wavevectors together. The modes nearest Γ also stand for the longer waves that the mesh misses, so their shares, and those of the lowest frequencies, depend on the mesh.", "Tunnelling between branches is in the conductivity, and is left out of the shares of the heat and of the medians.", "An element's sites are numbered in the order in which the structure lists them.", "The heat capacity and the diffusivity too are the vibrations' alone.", "Wavevectors q are in the reciprocal axes of the conventional cell.", "The remaining notes are on the crystal's structure and ground state.", "In our tests on oxides, the gap in r²SCAN with a U missed measured ones by 0.5 eV on average, and was about as often too wide as too narrow.", "r²SCAN+U can choose the wrong magnetic order, or give one to a crystal that really has none."], "structure": {"cell": {"a": 5.223, "c": 14.041}, "sites": [["Sc", "3a", 0, 0, 0], ["Sc", "3a", 0, 0, 0.4963], ["Ti", "3a", 0, 0, 0.2061], ["V", "3a", 0, 0, 0.7032], ["O", "9b", 0.0361, 0.3413, 0.2702], ["O", "9b", 0.0448, 0.6725, 0.7746]], "relaxed_in": "r²SCAN+U (U = 1.4 eV on Ti and 1 eV on V)", "starting_structure": "a calculated one from the Alexandria database"}, "values": {"conductivity_W_per_m_K": 5.7, "conductivity_by_axis_W_per_m_K": {"a": 5.7, "b": 5.7, "c": 5.7}, "isotopically_pure_conductivity_W_per_m_K": 5.7, "conductivity_in_100_nm_grains_W_per_m_K": 4.3, "frequency_below_which_heat_is_carried_in_100_nm_grains_cm-1": {"50%": 108, "90%": 246}, "percent_of_heat_by_the_lowest_three_branches_in_100_nm_grains": 79, "lattice_thermal_diffusivity_mm2_per_s": 1.6, "isochoric_heat_capacity_MJ_per_m3_K": 3.48, "heat_carriers": {"median_free_path_nm": 23, "median_speed_km_per_s": 4.3, "median_lifetime_ps": 4.7, "percent_of_heat_capacity_that_carries_half_the_heat": 0.58}, "frequency_below_which_heat_is_carried_cm-1": {"50%": 85, "90%": 217}, "percent_of_heat_by_frequency_cm-1": {"0 to 50": 19, "50 to 100": 39, "100 to 150": 21, "150 to 200": 8, "200 to 250": 5, "250 to 300": 3, "over 300": 4}, "percent_of_heat_by_branch": {"1": 28, "2": 27, "3": 30, "4": 2, "5": 2, "6": 2, "7 to 30": 9}, "modes_that_carry_the_most_heat": [{"branch": 3, "at": "q = (1/11, 0, 0)", "equivalent_wavevectors": 6, "frequency_cm-1": 57, "speed_km_per_s": 8.5, "lifetime_ps": 17, "percent_of_heat": 7.9}, {"branch": 1, "at": "q = (1/11, 0, 0)", "equivalent_wavevectors": 6, "frequency_cm-1": 28, "speed_km_per_s": 4.3, "lifetime_ps": 33, "percent_of_heat": 4.0}, {"branch": 3, "at": "q = (0, 0, 1/3)", "equivalent_wavevectors": 2, "frequency_cm-1": 62, "speed_km_per_s": 7.7, "lifetime_ps": 19, "percent_of_heat": 3.5}, {"branch": 1, "at": "q = (0, 1/11, 1/3)", "equivalent_wavevectors": 6, "frequency_cm-1": 45, "speed_km_per_s": 4.3, "lifetime_ps": 26, "percent_of_heat": 3.2}, {"branch": 2, "at": "q = (1/11, 0, 0)", "equivalent_wavevectors": 6, "frequency_cm-1": 33, "speed_km_per_s": 4.7, "lifetime_ps": 20, "percent_of_heat": 2.9}, {"branch": 2, "at": "q = (0, 1/11, 1/3)", "equivalent_wavevectors": 6, "frequency_cm-1": 48, "speed_km_per_s": 4.6, "lifetime_ps": 19, "percent_of_heat": 2.7}, {"branch": 3, "at": "q = (1/11, 0, 1/3)", "equivalent_wavevectors": 6, "frequency_cm-1": 86, "speed_km_per_s": 8.0, "lifetime_ps": 6.1, "percent_of_heat": 2.6}, {"branch": 1, "at": "q = (1/11, 0, 1/3)", "equivalent_wavevectors": 6, "frequency_cm-1": 44, "speed_km_per_s": 4.3, "lifetime_ps": 17, "percent_of_heat": 2.1}], "heat_capacity_weighted_anharmonic_linewidth_percent_of_frequency": 3.5, "cubic_forces_at_classical_thermal_displacements_percent_of_harmonic": 21, "four_phonon_percent_of_heat_carrying_phonons_scattering": 6, "tunnelling_percent_of_conductivity": 12}, "ground_state": {"method": "r²SCAN+U", "program": "dft", "energy_above_hull_meV_per_atom": 31, "magnetic_order": "antiferromagnetic"}, "notes_on_the_results": {"notes": ["The forces are those of the antiferromagnetic state that was calculated, at 0 K. Its spins then have less symmetry than the crystal, so the fit averages the force constants over their domains, and misses the harmonic forces by 0.9%. Heat that the spins carry is left out, and so is their scattering of phonons. That scattering would lower the lattice's part, above all where the spins are disordered. In our test at 300 K, MnF₂, MnO and MnTe, and NiO and Fe₂O₃ with a U, came out at 0.7 to 1.4 times their measured conductivities, but Cr₂O₃ at 3.4 times.", "The conductivity would be 6% higher without four-phonon scattering, and unchanged in the relaxation-time approximation.", "Our own correction for the longest sound waves, which phono3py's mesh samples poorly, gives 13% of the conductivity.", "The grains' walls are taken to scatter every phonon. The conductivity in grains includes 0.70 W/(m K) of tunnelling, which was calculated again with the walls' scattering added to the modes' widths.", "Tunnelling isn't calculated again for the mean values without four-phonon scattering and with one isotope of each element, but is held at 0.70 W/(m K).", "By the fitted force constants, the lowest optical mode at Γ is 200 cm⁻¹, moving the atoms mostly along c, with 56% of its kinetic energy on Sc (31% on Sc2 and 25% on Sc1), 26% on Ti and 16% on V; and the lowest mode of the waves that double the cell, at q = (0, 1/2, 1), is 135 cm⁻¹, with 42% of its kinetic energy on Sc (23% on Sc1 and 19% on Sc2), 24% on O (12% on O1 and 12% on O2), 19% on Ti and 15% on V. A mode can be low because its atoms are heavy, so these shares needn't show which atom is held most loosely.", "A separate calculation of its harmonic spectrum, by frozen waves, found no imaginary mode at its own wavevectors."]}, "run_times": {"this_property": ["Drawing of randomly displaced supercells: 2 s on 4 vCPUs (AMD EPYC).", "r²SCAN+U single point, 74 runs (spin-polarised): from 26 s (60 atoms, 12 k-points) to 2.1 min (100 atoms, 18 k-points) on 16 vCPUs (AMD EPYC), summing to 65 min.", "PBEsol+U single point (20 atoms, 48 k-points, spin-polarised): 38 s on 4 vCPUs (AMD EPYC).", "PBEsol+U single point (20 atoms, 192 k-points, spin-polarised): 26 s on 16 vCPUs (AMD EPYC).", "PBEsol+U relaxation (20 atoms, 48 k-points, spin-polarised, 6 steps): 22 s on 16 vCPUs (AMD EPYC).", "PBEsol+U single point with band energies, 2 runs (20 atoms, 192 k-points, spin-polarised): 34 s (bands at 52 k-points) and 57 s (bands at 156 k-points) on 16 vCPUs (AMD EPYC).", "PBEsol+U DFPT permittivity and Born charges with their ground state (20 atoms, 96 k-points, further k-points of its own for the field's response, spin-polarised): 89 s on 16 vCPUs (AMD EPYC).", "phono3py and FourPhonon, phonon Boltzmann transport with three-phonon scattering and randomly sampled four-phonon processes, after a fit of force constants to given forces (10 atoms, 1,089 three-phonon q-points): 5.7 min on 16 vCPUs (AMD EPYC).", "Together these used 20 vCPU-hours."]}}